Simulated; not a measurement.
{"formula": "CeAuPb", "space_group": "P6_3/mmc", "property": "altermagnetism and spin splitting", "method": {"name": "r²SCAN", "program": "dft", "known_error": "Its classing of a given order agreed with a second analysis for all 137 antiferromagnets in our tests, so it is as sure as the calculated order and structure."}, "notes": ["These values belong to the calculated collinear order, which may well not be the real one, and another order would have others.", "The values leave out spin–orbit coupling.", "The remaining notes are on the crystal's structure and ground state.", "A real form can lie above another if it is made at high pressure or temperature. DFT can also misrank two forms, as r²SCAN puts rutile above anatase, and hcp Co above bcc.", "r²SCAN leaves the 4f electron of trivalent Ce at the Fermi level, which can make an insulator a metal. A partly filled 4f shell has several states in r²SCAN, and a calculation can end in one that is up to 0.1 eV per atom above the lowest.", "r²SCAN can give a metal moments that are too large, or that the real one lacks, and can choose the wrong order."], "caution": "The crystal's structure or ground state is in some doubt; see the notes after the results.", "structure": {"cell": {"a": 4.843, "c": 7.887}, "sites": [["Ce", "2a", 0, 0, 0], ["Au", "2c", "1/3", "2/3", 0.25], ["Pb", "2d", "1/3", "2/3", 0.75]], "relaxed_in": "r²SCAN", "starting_structure": "a calculated one from the Materials Project"}, "values": {"is_altermagnet": false, "largest_spin_moment_within_a_sphere_μB": 1.13}, "ground_state": {"method": "r²SCAN", "program": "dft", "energy_above_hull_meV_per_atom": 109, "magnetic_order": "antiferromagnetic", "kind_of_order_is_decided_in_this_method": false}, "notes_on_the_results": {"notes": ["In the calculated order, spins are parallel out to 3.94 Å, and opposed in 2/3 of the Ce–Ce pairs at 4.84 Å and in 2/3 at 6.25 Å. The real crystal's pattern can be another.", "It isn't an altermagnet, since a translation takes one spin's atoms to the other's, which makes the two spins' bands the same at every k-point. None of the orders that were searched is one.", "The remaining notes are on the crystal's structure and ground state.", "The crystal lies 109 meV per atom above another structure of this formula, one built by analogy with a form of GdAuPb, in space group F-43m.", "The magnetic order is undecided, since the states that were compared may fill their orbitals differently."]}}